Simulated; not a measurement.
{"formula": "K2P2S6", "space_group": "Immm", "property": "Raman spectrum", "method": {"name": "harmonic modes at Γ, from force constants by displacements in r²SCAN+rVV10, and Born charges and Raman tensors by perturbation theory in r²SCAN, with Placzek's formula for a powder's areas at 532 nm and 300 K, off resonance", "program": "The DFT code, with our own scripts for the modes, their symmetries and their areas", "known_error": "In our tests on 40 insulators, half of 110 measured Raman lines were met within 1.4%, and nine in ten within 7%; the line of largest area was the one that is measured strongest in 8 of 10 crystals (whose spectra we took from memory), and no efficiency was set against a measured one."}, "notes": ["Strongest means of largest area. Widths aren't calculated, and a narrow line may stand taller.", "Only a few kinds of bond are examined in naming a mode's motion, so it may also stretch others.", "Wavevectors q are in the reciprocal axes of the conventional cell.", "The remaining notes are on the crystal's structure and ground state.", "The gap in r²SCAN+rVV10 is typically 20 to 30% too narrow, by our tests."], "caution": "Some of these results are doubtful; see the notes after them.", "structure": {"cell": {"a": 6.828, "b": 8.12, "c": 9.082}, "sites": [["K", "4g", 0, 0.2581, 0], ["P", "4i", 0, 0, 0.3383], ["S", "4h", 0, 0.1926, 0.5], ["S", "8m", 0.2478, 0, 0.2267]], "relaxed_in": "r²SCAN+rVV10", "starting_structure": "a calculated one from the Materials Project"}, "values": {"lines_allowed_by_symmetry": 15, "strongest_line_cm-1": 417, "strongest_line_percent_of_area": 42, "strongest_line_efficiency_1e-9_per_cm_per_sr": 1700, "total_efficiency_1e-9_per_cm_per_sr": 4100, "lines": [{"frequency_cm-1": 24, "symmetry": "B2g", "area_percent_of_strongest": null, "kinetic_energy_and_motion": "S 89%; turns P₂S₆ groups"}, {"frequency_cm-1": 64, "symmetry": "B3g", "area_percent_of_strongest": 12, "kinetic_energy_and_motion": "K 49%, S 43%"}, {"frequency_cm-1": 73, "symmetry": "B1g", "area_percent_of_strongest": "<1", "kinetic_energy_and_motion": "S 51%, K 49%"}, {"frequency_cm-1": 89, "symmetry": "B1g", "area_percent_of_strongest": 3, "kinetic_energy_and_motion": "S 54%, K 46%"}, {"frequency_cm-1": 99, "symmetry": "B3g", "area_percent_of_strongest": 12, "kinetic_energy_and_motion": "K 51%, S 42%"}, {"frequency_cm-1": 108, "symmetry": "Ag", "area_percent_of_strongest": "<1", "kinetic_energy_and_motion": "K 97%"}, {"frequency_cm-1": 167, "symmetry": "Ag", "area_percent_of_strongest": 14, "kinetic_energy_and_motion": "S 89%; bends P₂S₆ groups"}, {"frequency_cm-1": 180, "symmetry": "B1g", "area_percent_of_strongest": 34, "kinetic_energy_and_motion": "S 95%; bends P₂S₆ groups"}, {"frequency_cm-1": 195, "symmetry": "B2g", "area_percent_of_strongest": 8, "kinetic_energy_and_motion": "S 75%, P 25%; bends P₂S₆ groups"}, {"frequency_cm-1": 252, "symmetry": "B3g", "area_percent_of_strongest": 7, "kinetic_energy_and_motion": "S 68%, P 32%; bends P₂S₆ groups"}, {"frequency_cm-1": 310, "symmetry": "Ag", "area_percent_of_strongest": 13, "kinetic_energy_and_motion": "S 73%, P 27%; bends P₂S₆ groups"}, {"frequency_cm-1": 342, "symmetry": "B3g", "area_percent_of_strongest": 12, "kinetic_energy_and_motion": "P 53%, S 47%; stretches P–S antisymmetrically"}, {"frequency_cm-1": 417, "symmetry": "Ag", "area_percent_of_strongest": 100, "kinetic_energy_and_motion": "S 96%; stretches P–S symmetrically"}, {"frequency_cm-1": 607, "symmetry": "Ag", "area_percent_of_strongest": 19, "kinetic_energy_and_motion": "P 61%, S 39%; stretches P–S symmetrically"}, {"frequency_cm-1": 667, "symmetry": "B2g", "area_percent_of_strongest": 4, "kinetic_energy_and_motion": "P 64%, S 36%; stretches P–S antisymmetrically"}], "optical_modes_by_where_symmetry_allows_them": {"Raman": "5Ag + 3B1g + 3B2g + 4B3g", "infrared": "4B1u + 3B2u + 4B3u", "neither Raman nor infrared": "Au"}, "mean_electronic_permittivity": 4.04}, "ground_state": {"method": "r²SCAN+rVV10", "program": "dft", "energy_above_hull_meV_per_atom": 0, "magnetic_order": "none"}, "notes_on_the_results": {"notes": ["Its lines under 50 cm⁻¹ aren't counted among the strongest, in the shares or in the efficiencies. They lie close to the laser's own line, and their areas go nearly as the inverse square of an unsure frequency. As calculated, and in percent of the strongest line above 50 cm⁻¹, the area is 51 at 24 cm⁻¹.", "In the vibration at 417 cm⁻¹, with the largest move of an atom taken as 0.1 Å, the first-order changes of length include +0.03 to +0.09 Å for P–S (1.97 to 2.15 Å long, and changing most at 2.15).", "For the three strongest lines above 50 cm⁻¹, the sites with at least 15% of the kinetic energy are: S1 (72%) and S2 (24%) in the Ag line at 417 cm⁻¹; S1 (59%) and S2 (37%) in the B1g line at 180 cm⁻¹; P (61%) and S2 (37%) in the Ag line at 607 cm⁻¹. An element's sites are numbered in the structure's order.", "With a least direct gap of only 1.91 eV in r²SCAN+rVV10, the Raman strengths are rough, and in our test a gap of 1.2 eV gave ZnO the wrong strongest line. They grow fast as a gap narrows, so any error in the gap shows in them, and a laser of 2.33 eV that is near the real gap, or above it, gives other strengths, by resonance.", "Its harmonic spectrum, by frozen waves, has a mode of 15i cm⁻¹ at q = (0, 0, 2/3), so the crystal may distort at 0 K, and all of this is for the undistorted structure."]}, "run_times": {"this_property": ["r²SCAN+rVV10 finite-difference Γ-point phonons with their ground state (10 atoms, 72 k-points): 35 s on 16 vCPUs (AMD EPYC).", "r²SCAN DFPT permittivity and Born charges with their ground state (10 atoms, 72 k-points, further k-points of its own for the field's response): 21 s on 16 vCPUs (AMD EPYC).", "r²SCAN DFPT Raman tensors and χ⁽²⁾ with their ground state (10 atoms, 4×4×4 k-mesh, further k-points of its own for the field's response): 31 s on 16 vCPUs (AMD EPYC).", "Together these used 23 vCPU-minutes."]}}